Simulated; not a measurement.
{"material": "amorphous Ti₈₈Pb₁₂ oxide", "nominal_atomic_percent": {"O": 65.28, "Pb": 4.17, "Ti": 30.56}, "how_its_cells_were_made": "The learned potential PET-MAD-S 1.6 cooled 6 melts of about 99 atoms (starting temperature 2900 to 3300 K) at 64 to 73 K/ps, with its pressure corrected to DFT's, to 45% of their starting temperature, and then to 300 K in a few ps. VASP, in r²SCAN+rVV10 without spin, then relaxed each glass's atoms and volume at 0 K. Springs kept the hot anions from pairing. So fast a quench leaves more disorder than a real glass has, and the composition may really crystallise or unmix.", "cell": "Number 4 of 5. One cell's values scatter about the glass's.", "atoms_in_the_cell": {"O": 64, "Pb": 4, "Ti": 30}, "structure": {"method": "A learned potential's quench, last relaxed in r²SCAN+rVV10 by our DFT code.", "cubic_cell_side_angstrom": 10.62, "positions_angstrom": {"O": [[4.12, 9.83, 0.3], [3.75, 2.32, 5.24], [5.91, 3.69, 9.52], [0.62, 5.01, 3.23], [1.77, 7.76, 7.39], [6.25, 2.35, 4.18], [10.57, 0.91, 0.05], [2.27, 7.18, 4.36], [2.92, 3.06, 7.37], [6.82, 3.5, 1.85], [2.13, 0.41, 1.14], [7.72, 3.58, 6.67], [6.81, 9.01, 6.68], [10.52, 10.04, 4.76], [8.66, 6.02, 5.46], [9.29, 3.56, 4.14], [1.01, 3.35, 9.59], [2.81, 0.18, 3.68], [7.47, 5.64, 10.54], [3.3, 5.61, 6.45], [6.75, 9.03, 1.44], [9.53, 9.82, 1.9], [4.5, 7.71, 7.65], [4.88, 8.07, 4.78], [0.05, 9.64, 7.95], [5.35, 7.33, 10.16], [4.93, 0.23, 5.56], [10.04, 5.15, 0.33], [8.46, 1.21, 4.86], [9.76, 7.1, 8.23], [1.35, 3.25, 1.42], [5.03, 10.5, 2.61], [2.13, 6.12, 1.24], [3.96, 10.07, 7.7], [10.16, 1.91, 7.22], [1.38, 5.9, 9.14], [9.34, 2.92, 1.78], [5.74, 5.46, 5.27], [5.69, 1.64, 0.31], [7.91, 0.98, 2.41], [4.1, 5.22, 8.91], [7.71, 0.4, 10.41], [4.22, 2.57, 2.48], [4.15, 7.97, 2.14], [2.05, 0.94, 9.02], [4.72, 5.18, 0.91], [6.6, 6.91, 2.88], [1.94, 0.59, 6.31], [0.19, 8.61, 10.49], [0.15, 1.17, 2.98], [7.7, 9.21, 3.95], [8.52, 5.37, 2.42], [3.29, 4.76, 4.14], [10.23, 7.25, 3.36], [1.65, 8.77, 2.17], [3.47, 2.87, 10.45], [6.8, 6.04, 7.92], [0.88, 4.7, 6.11], [2.97, 7.73, 9.8], [5.97, 9.78, 9.41], [5.06, 1.87, 8.1], [1.33, 2.64, 4.53], [7.6, 1.03, 7.87], [8.26, 2.78, 10.18]], "Pb": [[0.03, 7.94, 5.8], [8.49, 7.54, 1.31], [10.23, 4.58, 7.95], [8.05, 9.23, 8.51]], "Ti": [[4.06, 3.35, 8.79], [1.37, 6.87, 2.9], [3.91, 6.82, 0.74], [8.96, 10.39, 3.68], [8.45, 1.93, 6.54], [4.03, 6.18, 4.89], [7.18, 5.33, 6.29], [5.97, 5.7, 9.49], [8.32, 4.32, 0.83], [4.69, 1.43, 3.93], [9.51, 5.48, 3.88], [7.81, 2.59, 3.32], [0.59, 7.74, 8.89], [1.27, 0.72, 4.44], [8.94, 1.33, 0.77], [4.33, 8.98, 9.19], [5.13, 9.08, 6.33], [0.79, 0.62, 7.75], [0.33, 3.09, 3.0], [6.04, 8.44, 3.19], [3.28, 9.83, 2.07], [3.04, 6.61, 8.05], [5.04, 3.31, 1.14], [1.74, 1.93, 10.57], [6.74, 1.9, 9.36], [0.53, 9.88, 1.08], [5.93, 10.38, 0.64], [2.4, 3.93, 5.64], [1.11, 4.81, 0.19], [3.82, 1.18, 6.8]]}}, "density": {"method": "The volume that VASP's r²SCAN+rVV10 gave after the learned potential's quench.", "known_error": "It was 4% from the measured density (root mean square) in 45 oxide glasses and dense films.", "g_per_cm3": 4.56}, "thermal_conductivity": {"method": "Calculated by the harmonic theory of Allen and Feldman, in r²SCAN+rVV10 without spin, by our plane-wave PAW DFT code. That relaxed the cell's atoms again at its volume, to 0.003 eV/Å, and found its force constants by perturbation theory, at 500 eV and Γ. They were interpolated to 4×4×4 wavevectors, with the long-ranged forces of the Born charges. A mode's diffusivity sums its couplings to the others by the heat flux, and we gave that sum's delta function a Gaussian's standard deviation of 1.2 meV, which is four spacings of the lower half of the modes. The modes have Bose–Einstein statistics, and the structure is frozen at every temperature. Anharmonicity, the long free paths of sound waves, any electrons' heat and a film's interfaces are left out.", "known_error": "It usually reads low, and it failed its check on films. For about 55 bulk oxide glasses at room temperature, it gave a median 0.8 of the measured value, and 0.65 to 1.1 for eight in ten. About a quarter of those were measured as diffusivities, which we multiplied by our own heat capacities. For 19 oxide and nitride films the median was 0.8 too, but that range was 0.5 to 1.6, and it predicted the changes between one laboratory's films no better than assuming none. In–Zn and In–Ga–Zn oxides read 0.45 to 0.75, and no oxide of Hf or Zr could be checked. Other temperatures are nearly unchecked, and the cold values can be much lower still, as Si₃N₄'s was at 100 K.", "at_300_k_w_per_m_k": 0.943, "along_x_y_and_z_at_300_k_w_per_m_k": [0.955, 0.958, 0.916], "by_temperature_w_per_m_k": {"100 K": 0.422, "150 K": 0.621, "200 K": 0.765, "250 K": 0.869, "300 K": 0.943, "400 K": 1.04, "500 K": 1.09, "600 K": 1.12}}, "dielectric_response": {"method": "Perturbation theory in r²SCAN+rVV10 by our DFT code, on a shifted 2×2×2 mesh, with the ions' part from the harmonic modes at Γ. One soft mode can dominate that part in a cell.", "known_error": "These weren't themselves checked against measurements. In 356 oxide cells both constants were a median 2% above those of a method in VASP, whose static constant erred by about 25% against measured oxides. That one was 1.6 to 1.8 times too high for five of nine films with much La or Zr, and only 0.4 to 0.6 of the four highest measured constants, those of Nb₂O₅, SrTa₂O₆, LaLuO₃ and a bismuth borate.", "electronic_dielectric_constant": 5.34, "static_dielectric_constant": 27.1, "mean_born_charges_e": {"O": -2.62, "Pb": 3.5, "Ti": 5.11}}, "notes_on_the_results": {"remarks": ["One melt gave no relaxation. The relaxation stalled."]}, "run_times": ["r²SCAN+rVV10 relaxation, perturbation theory with a field and Allen–Feldman sums in our DFT code (98 atoms): 551 s on 16 vCPUs (AMD EPYC)."]}